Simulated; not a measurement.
{"formula": "CoIr5Ga6", "space_group": "Cmmm", "property": "magnetocrystalline anisotropy and orbital moments", "method": {"name": "r²SCAN with spin–orbit coupling, in the projected form, by second variation, summed by tetrahedra", "program": "dft", "known_error": "On 20 ferromagnetic metals in our tests, given their measured structures and orders, it had the measured easy direction for 16 and the anisotropy constant within a factor of two for 10, but another order can reverse its sign. r²SCAN has no unique form for spins that can tilt. On 60 random magnets with small cells, in the DFT code but with smearing, older PAW data and coarser k-meshes, the spin–orbit part in its multicollinear form, which we trust less, differed from the projected form's by a median of 21%, and had the other sign for 6. In the projected form, second variation came within 10% of self-consistent runs for 56 of the 58 of those that had both."}, "notes": ["With so heavy an element, second variation can be a third off a self-consistent result.", "The anisotropy is for 0 K, and includes the dipolar energy. We haven't tested the orbital moments against measurements.", "An element's sites are numbered as they come in the structure.", "The remaining notes are on the crystal's structure and ground state.", "r²SCAN puts the magnetic metals Cr, Fe and Co too low in energy beside many of their compounds, so one that has been made can seem unstable, most of all where that element is among its competing phases.", "r²SCAN can give a metal moments that are too large, or that the real one lacks, and can choose the wrong order."], "caution": "Some of these results are doubtful; see the notes after them.", "structure": {"cell": {"a": 4.265, "b": 12.803, "c": 5.97}, "sites": [["Co", "2a", 0, 0, 0], ["Ir", "2d", 0, 0, 0.5], ["Ir", "4i", 0, 0.3338, 0], ["Ir", "4j", 0, 0.3321, 0.5], ["Ga", "4l", 0, 0.5, 0.2411], ["Ga", "8n", 0, 0.163, 0.2445]], "relaxed_in": "r²SCAN", "starting_structure": "a calculated one from the Alexandria database"}, "values": {"anisotropy_constant_MJ_per_m3": 0.095, "anisotropy_energy_meV_per_magnetic_atom": 0.097, "easy_axis": "c", "hard_axis": "a", "direction_is_clear_of_the_k_point_error": false, "spin_magnetisation_T": 0.07, "orbital_moments_μB": {"spins along c": {"Co": 0.03, "Ir1": 0.0, "Ir2": -0.001, "Ir3": 0.0, "Ga1": 0.001}, "spins along b": {"Co": 0.03, "Ir1": 0.006, "Ir2": 0.003, "Ir3": 0.017, "Ga1": -0.002}}}, "ground_state": {"method": "r²SCAN", "program": "dft", "energy_above_hull_meV_per_atom": 25, "magnetic_order": "ferromagnetic", "kind_of_order_is_decided_in_this_method": false}, "notes_on_the_results": {"notes": ["Spin–orbit coupling is added to the collinear state by second variation. In r²SCAN the spin moments within atomic spheres are Co 1.33, Ir2 0.05, Ir3 −0.08 μB.", "The easiest direction comes out as c. Spins along b cost 0.097 meV per magnetic atom more, and along a, the hardest, 0.276. The barrier between the first two is K = 0.095 MJ/m³, to within about 0.066 from the k-points and how they are summed. K is too near its error, so which direction is easier isn't settled.", "In meV per magnetic atom, the energy along b less that along c is made of +0.135 from spin–orbit coupling in second variation with smearing, −0.038 from removing the smearing and −0.001 from the dipolar fields between the atoms (without a sample's shape). Half the change in each element's spin–orbit energy is Co −0.072, Ir +0.344, Ga +0.034. That splits what two elements cause together equally between them, and would add up to the first part if second order were exact. Here the shares add up to +0.305, which is far from it, so they are at best a rough guide to which element causes the anisotropy.", "Orbital moments are means over a site's atoms, projected on orthogonalised (Löwdin) atomic orbitals, in second variation, and positive where parallel to the atom's spin.", "The anisotropy field 2|K|/M would be 3.22 T and the hardness 4.66, but no field, magnetic hardness or energy product is given as a value, since K's sign isn't settled.", "The dipolar part is summed over the spin density of the run without spin–orbit coupling. It leaves out each atom's field on itself, taking an atom to be all the points that lie nearest to it.", "In its projected form, r²SCAN sees the spin density only along the direction that is being tested, so a tilt of the spins away from that direction has no exchange field.", "By the DFT code's own check, second variation's spin–orbit part may be off even in sign, through terms of higher order in the coupling or too coarse a k-mesh.", "The finest k-mesh has 8,100 points. The directions' energies are summed on it by tetrahedra, which have no smearing but converge more slowly with the k-mesh. The density, the spin and orbital moments and the elements' shares have a Gaussian smearing of 0.1 eV. The PAW data and the cutoff, of 627 eV, are the defaults of the DFT code.", "The remaining notes are on the crystal's structure and ground state.", "The magnetic order is undecided, since the lowest states are too close to rank with confidence."]}, "run_times": {"this_property": ["r²SCAN single point (12 atoms, 300 k-points, spin-polarised): 22 s on 8 vCPUs (Intel Xeon).", "NumPy and SciPy, dipolar sum over the spin density: 4 s on 8 vCPUs (Intel Xeon).", "r²SCAN single point with force-theorem magnetic anisotropy, continued from the converged state, 2 runs (12 atoms, 300 k-points, spin-polarised): 3.3 min (2,400-point k-mesh for the non-self-consistent bands) and 24 min (8,100-point k-mesh for the non-self-consistent bands) on 8 vCPUs (Intel Xeon).", "Together these used 3.8 vCPU-hours."]}}